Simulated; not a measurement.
{"formula": "La5Sn", "space_group": "Cmmm", "property": "plasma frequency and Fermi velocity", "method": {"name": "r²SCAN", "program": "The DFT code and BoltzTraP2 26.3.1", "known_error": "In our tests on 28 metals, its plasma frequencies missed the measured ones by 13% in the median and were mostly too high, most of all in the magnets Fe and FeSn, at 1.7 and 2.6 times the measured."}, "notes": ["BoltzTraP2 interpolated the bands from 1190 irreducible k-points. The sums over the Fermi surface are at 300 K, without spin–orbit coupling. The plasma frequency is Drude's, unscreened. All electrons are taken to have one mean free path λ, which isn't calculated. Correlations that make electrons heavier are left out.", "These are the figures of the magnetic order that is given, and can change much with that order."], "caution": "The crystal's structure or ground state is in some doubt; see the notes after the results.", "values": {"plasma_frequency_eV": 3.43, "rms_fermi_velocity_1e5_m_per_s": 3.59, "resistivity_times_mean_free_path_1e-16_ohm_m2": 15.8, "lowest_plasma_frequency_eV": 3.08, "highest_plasma_frequency_eV": 3.69, "resistivity_times_mean_free_path_along_best_axis_1e-16_ohm_m2": 13.8, "resistivity_times_mean_free_path_along_worst_axis_1e-16_ohm_m2": 19.1, "spin_polarisation_of_current_percent": 1}, "structure": {"cell": {"a": 5.014, "b": 16.289, "c": 5.013}, "sites": [["La", "2a", 0, 0, 0], ["La", "4i", 0, 0.3452, 0], ["La", "4j", 0, 0.1606, 0.5], ["Sn", "2c", 0.5, 0, 0.5]], "relaxed_in": "r²SCAN", "starting_structure": "a calculated one from the Alexandria database"}, "ground_state": {"method": "r²SCAN", "program": "dft", "energy_above_hull_meV_per_atom": 44, "magnetic_order": "ferromagnetic", "kind_of_order_is_decided_in_this_method": false}, "notes_on_the_results": {"notes": ["The plasma frequency is 3.69 eV along a, 3.51 along c and 3.08 along b, with a root mean square of 3.43.", "The resistivity times λ is 13.8 × 10⁻¹⁶ Ω m² along a, 15.4 along c and 19.1 along b, with a harmonic mean of 15.8.", "The mean plasma frequency is 2.44 eV for the majority spin and 2.42 eV for the minority spin, which add in squares. In these sums the two spins have 0.59 and 0.61 states per eV and atom, with root-mean-square velocities of 3.63 and 3.54 × 10⁵ m/s. With one relaxation time, the current's spin polarisation is 1%, in favour of the majority spin.", "The remaining notes are on the crystal's structure and ground state.", "The magnetic order is undecided, since the lowest states are too close to rank with confidence. DFT often gives a metal weak moments that the real one lacks, so this one's may not be real."]}, "run_times": {"this_property": ["r²SCAN single point with band energies, 7 runs (6 atoms, 400 k-points, spin-polarised): from 33 s (bands at 80 k-points) to 64 s (bands at 1,190 k-points) on 16 vCPUs (AMD EPYC), summing to 5.3 min.", "BoltzTraP2, band interpolation and Boltzmann transport, 4 runs (6 atoms): from 5 s (15 bands, 80 irreducible k-points) to 12 s (16 bands, 1,190 irreducible k-points) on 4 vCPUs (AMD EPYC), summing to 28 s.", "Together these used 86 vCPU-minutes."]}}